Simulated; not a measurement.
{"film": "amorphous In–Ga–Zn oxide (In:Ga:Zn = 4:2:3)", "defect": "one added H", "method": "Plane-wave PAW DFT in VASP 6.6.1, with the potentials In_d, Ga_d_GW, Zn, O and H, at 450 eV, in a periodic amorphous cell of about 72 metal atoms, made self-consistent at the one k-point (¼, ¼, ¼). Each run begins with a rough one in PBEsol, which in a charged cell gives a BRMIX warning, as it starts from neutral atoms. Every run is a single point at a structure that r²SCAN relaxed in our DFT code, in a cell that a learned potential had quenched. A defect's structure is a minimum from a search about one site. It needn't be the lowest there, nor its charge the stable one. The cell has one defect for about 100 O, and a uniform background cancels any charge. Its O are matched to the perfect film's by the least movement, which also names any vacant site, and a distance from the defect is from the nearest of that site and its H. r²SCAN and LAK are meta-GGAs, and HSE06 is a screened hybrid. A hyperfine coupling, as ESR or ENDOR sees it, is between the cell's one unpaired electron and a nucleus, with the atoms at rest, scalar relativity and no spin–orbit coupling. It has an isotropic (Fermi contact) part and a dipolar one, and its principal values include both. The core's polarisation is included for O, and left out for the metals. The nuclear g-factors are 5.586 for ¹H, −0.758 for ¹⁷O, 1.231 for ¹¹⁵In, 1.344 for ⁶⁹Ga and 0.350 for ⁶⁷Zn, from PySCF's table. An atom's spin is that within its own sphere, so the atoms' spins add up to less than one, and H's small sphere holds only about 37% of a neutral H atom's. The spread is the share of the atoms over which the spin lies, by the participation ratio of their spins' sizes. The pattern's standard deviation is that in field of all the ESR lines together, resolved splittings included, from the couplings of all the cell's In, Ga and H, taken as those isotopes, over all directions, at a g of 2 and in a much greater field. It isn't one line's width, and where one nucleus gives most of it, ESR may see separate lines. In, Ga and Zn count as bonded to O within 2.65, 2.35 and 2.5 Å, and to H within 2.45, 2.2 and 2.25, and H to O within 1.3.", "film's_making": "The film is modelled by 6 cubic, periodic and stoichiometric cells of 168 atoms, with no surface and no hydrogen of their own. A learned potential cooled each from a melt, at 10 K/ps from 1,900 to 700 K, at no pressure. 2 more of this film's cells were dropped for beginning to crystallise. r²SCAN relaxed the cells to zero pressure, though a cube keeps a shear stress of about 1 GPa, and aged them: it put a vacancy (neutral, and +2) or a proton at each O, or a hydride beside each metal atom, relaxed, undid that and relaxed again, and kept any form that was over 0.04 eV lower with no O–O or metal–metal bond. A wider search can still find lower ones. A sputtered or ALD film isn't made so, and its structure may differ.", "known_errors": "Such a form is almost never the stable one, and many sites have none. Of about 2,100, 99% lay over the mean of the two neighbouring charges in HSE06, and a neutral H atom by 1.7 to 3.2 eV. In eight small radicals in r²SCAN, each element's largest principal values were on average within 3% of those of PySCF with all electrons. In another, whose spin lies in a p orbital of O, r²SCAN's isotropic part there was 50% too large, and HSE06's 4%. At a Zn with spin in its d shell, the core's term that is left out can exceed the isotropic coupling. In six defects' cells in r²SCAN, four k-points moved the largest isotropic coupling by at most 3%, though in three the gap closed, so a larger cell, which wasn't tried, might not hold the electron so. LAK's and HSE06's values are at r²SCAN's structure, and would differ at their own. No second code has repeated a film.", "lab_check": "Against the largest principal values at ten nuclei, of interstitial Zn in ZnSe, H in CaF₂, muonium in MgO and the radicals ZnH, GaO and InO, HSE06's median miss was 5%, with eight within 30%, which passes our bars of 15% and three quarters. r²SCAN's was 5%, and LAK's 6%. But the only Ga and In among them, in GaO and InO, were 46 and 68% too small in HSE06, 30 and 44% in r²SCAN, and 10 and 12% in LAK. We found no measured coupling of a vacancy, or in a film.", "series": "Hyperfine couplings: added H atoms in amorphous In–Ga–Zn oxide (In:Ga:Zn = 4:2:3)", "cell": {"name": "cell 1, site 167", "atoms_with_no_defect": "In32 Ga16 Zn24 O96", "side_Å": 12.83, "film's_density_g/cm³": 6.04}, "charge": "0", "hydrogen_is": "H on metal", "electrons": "one fewer than O²⁻, OH⁻, H⁻ and H₂ need, as with a neutral H atom or a hole on O", "spin's_spread": {"r²SCAN": 0.035, "LAK": 0.034, "HSE06": 0.032}, "atom_with_the_most_spin_in_its_sphere": {"r²SCAN": "H 168", "LAK": "H 168", "HSE06": "H 168"}, "nuclei,_which_are_any_H_and_the_atoms_with_the_most_spin_or_contact_density": [{"nucleus": "¹H of atom 168", "neighbours_(and_how_many_O_each_metal_has)": "In at 2.01 Å (5 O), In at 2.18 Å (5 O); nearest O at 1.86 and 2.15 Å", "spin_in_s,_p_and_d": {"r²SCAN": "0.239 0.003 0.000", "LAK": "0.244 0.002 0.000", "HSE06": "0.248 0.002 0.000"}, "isotropic_coupling_MHz": {"r²SCAN": 941, "LAK": 952, "HSE06": 954}, "principal_values_MHz": {"r²SCAN": [936, 939, 946], "LAK": [947, 949, 958], "HSE06": [950, 952, 960]}}, {"nucleus": "¹⁷O of atom 88", "neighbours_(and_how_many_O_each_metal_has)": "Ga at 1.89 Å (4 O), In at 2.08 Å (5 O), In at 2.21 Å (6 O); H at 1.86 Å", "from_the_defect_Å": 1.86, "in_the_perfect_film": "Ga at 1.87 Å (4 O), In at 2.04 Å (5 O), In at 2.19 Å (6 O)", "moved_from_there_Å": 0.16, "spin_in_s,_p_and_d": {"r²SCAN": "0.009 0.173 0.000", "LAK": "0.009 0.193 0.000", "HSE06": "0.009 0.174 0.000"}, "isotropic_coupling_MHz": {"r²SCAN": -74, "HSE06": -69}, "principal_values_MHz": {"r²SCAN": [-39, -39, -142], "LAK": [-45, -46, -153], "HSE06": [-35, -138]}}, {"nucleus": "¹⁷O of atom 160", "neighbours_(and_how_many_O_each_metal_has)": "Zn at 2.04 Å (4 O), In at 2.17 Å (5 O), In at 2.24 Å (5 O), In at 2.26 Å (5 O)", "from_the_defect_Å": 2.33, "in_the_perfect_film": "Zn at 2.05 Å (4 O), In at 2.16 Å (5 O), In at 2.18 Å (5 O), In at 2.26 Å (5 O)", "moved_from_there_Å": 0.1, "spin_in_s,_p_and_d": {"r²SCAN": "0.004 0.091 0.000", "LAK": "0.004 0.093 0.000", "HSE06": "0.004 0.092 0.000"}, "isotropic_coupling_MHz": {"r²SCAN": -30.5, "HSE06": -30.5}, "principal_values_MHz": {"r²SCAN": [-12.8, -13.1, -65.6], "LAK": [-17.0, -17.5, -67.5], "HSE06": [-12.5, -12.7, -66.3]}}, {"nucleus": "¹¹⁵In of atom 11", "neighbours": "O at 2.10, 2.12, 2.19, 2.22 and 2.26 Å; H at 2.01 Å; nearest metal Zn at 3.03 Å", "from_the_defect_Å": 2.01, "moved_from_there_Å": 0.02, "spin_in_s,_p_and_d": {"r²SCAN": "-0.001 0.015 0.015", "LAK": "-0.001 0.016 0.014", "HSE06": "0.000 0.016 0.016"}, "isotropic_coupling_MHz": {"r²SCAN": -49.1, "LAK": -43.0, "HSE06": -23.6}, "principal_values_MHz": {"r²SCAN": [5.0, -75.5, -76.9], "LAK": [11.8, -69.7, -71.1], "HSE06": [36.2, -52.8, -54.3]}}, {"nucleus": "¹¹⁵In of atom 19", "neighbours": "O at 2.05, 2.08, 2.11, 2.20 and 2.22 Å; H at 2.18 Å; nearest metal Ga at 3.23 Å", "from_the_defect_Å": 2.18, "in_the_perfect_film": "O at 2.04, 2.05, 2.10, 2.20 and 2.20 Å; nearest metal Ga at 3.25 Å", "moved_from_there_Å": 0.05, "spin_in_s,_p_and_d": {"r²SCAN": "-0.006 -0.007 0.002", "LAK": "-0.006 -0.008 0.001", "HSE06": "-0.007 -0.007 0.002"}, "isotropic_coupling_MHz": {"r²SCAN": -162, "LAK": -156, "HSE06": -170}, "principal_values_MHz": {"r²SCAN": [-159, -161, -168], "LAK": [-151, -154, -163], "HSE06": [-165, -168, -176]}}, {"nucleus": "⁶⁹Ga of atom 38", "neighbours": "O at 1.81, 1.82, 1.85 and 1.89 Å; nearest metal Ga at 2.99 Å", "from_the_defect_Å": 2.25, "in_the_perfect_film": "O at 1.81, 1.82, 1.84 and 1.87 Å; nearest metal Ga at 3.01 Å", "moved_from_there_Å": 0.04, "spin_in_s,_p_and_d": {"r²SCAN": "-0.002 -0.005 -0.001", "LAK": "-0.003 -0.006 -0.001", "HSE06": "-0.002 -0.005 -0.001"}, "isotropic_coupling_MHz": {"r²SCAN": -40.1, "LAK": -42.7, "HSE06": -40.8}, "principal_values_MHz": {"r²SCAN": [-38.3, -40.1, -41.9], "LAK": [-40.4, -42.4, -45.3], "HSE06": [-39.1, -40.9, -42.6]}}, {"nucleus": "¹¹⁵In of atom 10", "neighbours": "O at 2.06, 2.08, 2.17, 2.19 and 2.24 Å; nearest metal In at 3.09 Å", "from_the_defect_Å": 2.48, "in_the_perfect_film": "O at 2.08, 2.08, 2.16, 2.19 and 2.22 Å; nearest metal In at 3.07 Å", "moved_from_there_Å": 0.08, "spin_in_s,_p_and_d": {"r²SCAN": "-0.002 -0.003 0.000", "LAK": "-0.002 -0.003 0.000", "HSE06": "-0.002 -0.003 0.000"}, "isotropic_coupling_MHz": {"r²SCAN": -60.6, "LAK": -62.0, "HSE06": -57.8}, "principal_values_MHz": {"r²SCAN": [-58.8, -60.7, -62.4], "LAK": [-59.9, -62.1, -64.1], "HSE06": [-55.9, -57.8, -59.6]}}], "ESR_pattern's_standard_deviation_mT": {"whole": {"r²SCAN": 25.8, "LAK": 25.5, "HSE06": 26.0}, "without_the_nucleus_that_adds_most": {"r²SCAN": 19.6, "LAK": 19.0, "HSE06": 19.2}}, "run_times": ["r²SCAN single point with spin, and hyperfine couplings, in VASP (169 atoms): 1,518 s on 16 vCPUs (Intel Xeon).", "LAK single point with spin, and hyperfine couplings, in VASP (169 atoms): 2,741 s on 16 vCPUs (AMD EPYC).", "HSE06 single point with spin, and hyperfine couplings, in VASP (169 atoms): 3,496 s on 32 vCPUs (AMD EPYC)."]}